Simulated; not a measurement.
{"formula": "Sr3Co(CN)3", "space_group": "P6_3/m", "property": "band gap under pressure", "method": {"name": "r²SCAN, from cells of slightly less and more volume with the shape and atoms relaxed, at 0 K", "program": "dft", "known_error": "In our tests of r²SCAN on nine mostly stiff crystals without moments, the gap's dE/d ln V was on average 1.0 eV from the measured one and its dE/dP 7 meV per GPa, though a soft crystal's error per GPa can be many times that."}, "notes": ["The remaining notes are on the crystal's structure and ground state.", "The gap in r²SCAN is typically 20 to 30% too narrow, by our tests."], "caution": "Some of these results are doubtful; see the notes after them.", "structure": {"cell": {"a": 8.68, "c": 5.389}, "sites": [["Sr", "6h", 0.372, 0.0655, 0.25], ["Co", "2c", "1/3", "2/3", 0.25], ["C", "6h", 0.1492, 0.6957, 0.25], ["N", "6h", 0.0236, 0.7248, 0.25]], "relaxed_in": "r²SCAN", "starting_structure": "a calculated one from the Materials Project"}, "values": {"gap_slope_with_pressure_meV_per_GPa": 6.2, "gap_slope_with_log_volume_eV": -0.41, "least_direct_gap_slope_with_log_volume_eV": -2.75, "hydrostatic_bulk_modulus_GPa": 66.2}, "ground_state": {"method": "r²SCAN", "program": "dft", "energy_above_hull_meV_per_atom": 0, "band_gap_eV": 1.24, "magnetic_order": "none"}, "notes_on_the_results": {"notes": ["With 2% less and more volume (steps of 0.02 in ln V), and the shape and atoms relaxed, the pressure changes by +1.38 and −1.27 GPa, which is a bulk modulus of 66.2 GPa. Each 1% of volume changes a by 0.31% and c by 0.37%.", "The r²SCAN gap changes by +9 meV when squeezed and by −7 meV when stretched, so dE/d ln V is −0.41 eV and dE/dP is 6.2 meV per GPa.", "The least direct gap changes by +57 meV when squeezed and by −53 meV when stretched, so its dE/d ln V is −2.75 eV and its dE/dP is 41.5 meV per GPa.", "A slope of under 1 eV in the volume is within the method's error, so even its sign is unsure."]}, "run_times": {"this_property": ["r²SCAN relaxation in a fixed cell, 5 runs (20 atoms, 175 k-points): from 8 s (2 steps) to 19 s (6 steps) on 16 vCPUs (AMD EPYC), summing to 69 s.", "r²SCAN single point with band energies, 3 runs (20 atoms, 45 k-points, bands at 30 k-points): 6 to 9 s each on 16 vCPUs (AMD EPYC), summing to 22 s.", "Together these used 24 vCPU-minutes."]}}